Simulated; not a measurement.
{"formula": "Sc3PoI7", "space_group": "P3m1", "property": "orbital make-up of the electronic states", "method": {"name": "r²SCAN+rVV10, with Löwdin's projections of the states", "program": "our DFT code", "known_error": "In our tests on 61 crystals, our DFT code and VASP agreed within 0.05 eV on a centre and 1 point on a share nine times in ten, but another choice of orbitals often changes a share by 10 to 60% of itself, and typically moves a centre by 0.1 eV, or by 0.3 for an early metal's d and 0.7 for a metal's p."}, "notes": ["Our DFT code projects the states on free atoms' orbitals, made orthogonal by Löwdin's method, and our own script averages over energy, so counts and shares are approximate.", "A shell's centre is the mean energy of the middle 80% of its filled states, over all its element's atoms, and its marks are the means around their 10% and 90% points. Its count includes its share of the bonds, so a formally empty shell has one too.", "Energies are from the valence-band top, and states are counted down to −17 eV. A shell may have gaps between its marks, so its centre is a mean and needn't be a level. Weight in a distant band can pull a mark far out, and the centre too.", "The shares of the highest filled and the lowest empty state are means over any states that are degenerate with them. Those within 0.3 eV can differ, since a flatter band nearby can outweigh that state.", "The rest of the states lies in shells that aren't named, such as most elements' outer s, or in no orbital, as between the atoms. Most metals' empty p shells aren't projected on, so their neighbours' counts and shares take in part of that weight.", "The d shell of Sc is wide enough to take in part of the neighbours' states, so its weight in the filled states can be too high.", "These states are calculated without spin–orbit coupling, which would split I 5p and Po 6p.", "The remaining notes are on the crystal's structure and ground state.", "Nearly all the compounds of Po from which the hull is built are copies of like elements' compounds, so a missing competing phase is likelier than usual.", "Without spin–orbit coupling, the gap in r²SCAN+rVV10 of a compound of Pb, Bi or Po can be far wider than the real one, as it is in PbTe and Bi₂Te₃.", "With spin–orbit coupling a gap in r²SCAN+rVV10 is usually too narrow, so it needn't be nearer the real one than the gap without."], "values": {"filled_shells": {"Sc 3d": {"electrons_per_atom": 1.6, "centre_eV": null, "lower_mark_eV": null, "upper_mark_eV": -0.5}, "Po 6p": {"electrons_per_atom": 4.5, "centre_eV": -0.99, "lower_mark_eV": -3.0, "upper_mark_eV": -0.2}, "I 5p": {"electrons_per_atom": 5.3, "centre_eV": -2.11, "lower_mark_eV": -3.5, "upper_mark_eV": -0.7}}, "shares_within_0.3_eV_of_the_valence_band_top_percent": {"I 5p": 51, "Po 6p": 34, "Sc 3d": 12, "the rest": 2}, "shares_within_0.3_eV_of_the_conduction_band_bottom_percent": {"Sc 3d": 89, "I 5p": 5, "Po 6p": 2, "the rest": 5}, "shares_of_the_highest_filled_state_percent": {"I 5p": 59, "Po 6p": 30, "Sc 3d": 10, "the rest": 1}, "shares_of_the_lowest_empty_state_percent": {"Sc 3d": 92, "I 5p": 3, "Po 6p": 1, "the rest": 4}}, "structure": {"cell": {"a": 8.255, "c": 6.82}, "sites": [["Sc", "3d", 0.1613, 0.8387, 0], ["Po", "1a", 0, 0, 0.2616], ["I", "1b", "1/3", "2/3", 0.7439], ["I", "3d", 0.4978, 0.5022, 0.2348], ["I", "3d", 0.8347, 0.1653, 0.7501]], "relaxed_in": "r²SCAN+rVV10", "starting_structure": "a guess, made by putting other elements into a structure that a learned potential had relaxed, and scaling its cell"}, "ground_state": {"method": "r²SCAN+rVV10", "program": "our DFT code", "energy_above_hull_meV_per_atom": 8, "magnetic_order": "none"}, "notes_on_the_results": {"notes": ["Part of Sc 3d lies far down, among the s bands, which pull its lower mark down to −6.9 eV, and can pull its centre too, which comes out at −2.00 eV, so neither is given as a value."]}, "run_times": {"this_property": ["Our DFT code, r²SCAN+rVV10 single point with density of states (11 atoms, 4×4×4 k-mesh, 8×8×8 k-mesh for the density of states): 71 s on 16 vCPUs (Intel Xeon)."]}}